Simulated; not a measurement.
{"formula": "C9H16ClCuNO8", "space_group": "P-1", "property": "effective masses", "method": {"name": "r²SCAN+rVV10 without spin–orbit coupling or phonons, as the bare bands' conductivity masses, averaged over each edge's carriers at 300 K", "program": "The DFT code and BoltzTraP2 26.3.1"}, "notes": ["A carrier's mass is the harmonic mean over directions.", "The distance to the next band is the least at one k-point, among the states within 0.1 eV of the edge.", "A density-of-states mass is that of one band with both spins which would hold as many carriers.", "The moments are held in their order, which a real crystal may have lost at 300 K. Another order, even of nearly the same energy, can halve or double a heavy mass.", "Values are capped at 50 mₑ. A heavier mass is only rough, and the interpolation's noise can make it far too light.", "Coordinates of k are in the reciprocal axes of the conventional cell.", "The remaining notes are on the crystal's structure and ground state.", "r²SCAN binds monovalent Cu in oxides too weakly against divalent Cu and the metal, by about 0.1 eV for each Cu atom in our test against measurement. So it makes Cu₂O unstable against CuO and Cu, though the real one is stable.", "Without a U, the gap in r²SCAN+rVV10 of a compound with moments on an open d shell can be several times too narrow.", "r²SCAN+rVV10 can choose the wrong magnetic order, or give one to a crystal that really has none."], "caution": "Some of these results are doubtful; see the notes after them.", "values": {"electron_mass_mₑ": "over 50", "electron_masses_by_direction_mₑ": {"along b": "over 50", "at 13° from [1−11]": "over 50", "at 18° from [10−1]": "over 50"}, "electron_density_of_states_mass_mₑ": 13, "effective_density_of_conduction_states_at_300_K_per_cm3": 1.2e+21, "conduction_bottom_at": "zone-boundary point k = (0, 0, 0.5)", "distance_to_the_next_conduction_band_of_its_spin_eV": 0.01, "distance_to_the_conduction_bottom_of_the_other_spin_eV": 0.74, "hole_mass_mₑ": 31, "hole_masses_by_direction_mₑ": {"at 15° from the normal to the ac plane": 16, "at 13° from a": 29, "normal to the ab plane": "over 50"}, "hole_density_of_states_mass_mₑ": 6.7, "effective_density_of_valence_states_at_300_K_per_cm3": 4.4e+20, "valence_top_at": "zone-boundary point k = (0.5, 0.5, 0.5)", "distance_to_the_next_valence_band_of_its_spin_eV": 0.31, "distance_to_the_valence_top_of_the_other_spin_eV": 0.17}, "structure": {"cell": {"a": 8.832, "b": 8.728, "c": 10.114, "alpha": 79.34, "beta": 80.23, "gamma": 63.29}, "sites": [["N", "2i", 0.212, 0.079, 0.2837], ["H", "2i", 0.0059, 0.303, 0.3401], ["H", "2i", 0.0409, 0.214, 0.5845], ["H", "2i", 0.1271, 0.1161, 0.8249], ["H", "2i", 0.1392, 0.4039, 0.1558], ["H", "2i", 0.1515, 0.848, 0.1329], ["H", "2i", 0.1735, 0.3527, -0.009], ["H", "2i", 0.2124, 0.3492, 0.7269], ["H", "2i", 0.2333, 0.4537, 0.5848], ["H", "2i", 0.2598, 0.6562, 0.1966], ["H", "2i", 0.278, 0.0361, 0.0829], ["H", "2i", 0.2793, 0.9256, 0.6571], ["H", "2i", 0.3131, 0.0669, 0.8372], ["H", "2i", 0.3253, 0.547, 0.7289], ["H", "2i", 0.4191, 0.8528, 0.2375], ["H", "2i", 0.4719, 0.7439, 0.4803], ["H", "2i", 0.496, 0.576, 0.7169], ["Cu", "2i", 0.3246, 0.6612, 0.9429], ["C", "2i", 0.0074, 0.1612, 0.1188], ["C", "2i", 0.1061, 0.1807, 0.3772], ["C", "2i", 0.1279, 0.1286, 0.5125], ["C", "2i", 0.1846, 0.1409, 0.1387], ["C", "2i", 0.2144, 0.301, 0.0921], ["C", "2i", 0.2601, 0.9704, 0.5515], ["C", "2i", 0.3414, 0.9252, 0.3192], ["C", "2i", 0.3676, 0.8678, 0.4534], ["C", "2i", 0.4006, 0.2594, 0.0882], ["O", "2i", 0.0211, 0.9696, 0.8475], ["O", "2i", 0.0957, 0.6921, 0.9302], ["O", "2i", 0.2052, 0.1673, 0.8206], ["O", "2i", 0.2252, 0.4535, 0.6824], ["O", "2i", 0.2622, 0.7454, 0.1208], ["O", "2i", 0.3754, 0.6191, 0.7539], ["O", "2i", 0.4389, 0.3871, 0.0495], ["O", "2i", 0.4934, 0.8901, 0.8794], ["Cl", "2i", 0.2545, 0.492, 0.3686]], "relaxed_in": "r²SCAN+rVV10", "starting_structure": "a measured one from the Crystallography Open Database"}, "ground_state": {"method": "r²SCAN+rVV10", "program": "dft", "energy_above_hull_meV_per_atom": 144, "magnetic_order": "ferromagnetic", "kind_of_order_is_decided_in_this_method": false}, "notes_on_the_results": {"notes": ["Electrons, whose edge lies at the zone-boundary point k = (0, 0, 0.5): 110 mₑ along b, 160 at 13° from [1−11] and 670 at 18° from [10−1], with a harmonic mean of 180. Their density-of-states mass, that of one band with both spins which would hold as many carriers as all their valleys do, is 13.1 mₑ. At the edge's own wavevector, the next band of its spin lies 0.05 eV higher. Among the states within 0.1 eV of the edge, that vertical distance falls to about 0.01 eV. The other spin's edge lies about 0.74 eV higher.", "Holes, whose edge lies at the zone-boundary point k = (0.5, 0.5, 0.5): 16.5 mₑ at 15° from the normal to the ac plane, 29.4 at 13° from a and 960 normal to the ab plane, with a harmonic mean of 31.4. Their density-of-states mass, that of one band with both spins which would hold as many carriers as all their valleys do, is 6.72 mₑ. At the edge's own wavevector, the next band of its spin lies 0.41 eV lower. Among the states within 0.1 eV of the edge, that vertical distance falls to about 0.31 eV. The other spin's edge lies about 0.17 eV lower.", "HSE06 puts the conduction bottom at zone-boundary point k = (0, 0.5, 0), so the electrons' masses may differ from these.", "HSE06 puts the valence top at zone-boundary point k = (0, 0.5, 0.5), so the holes' masses may differ from these.", "The gap of these bands, 1.86 eV, is well under HSE06's, 4.25, but HSE06 can overstate the gaps of such compounds, so either may be the nearer.", "The remaining notes are on the crystal's structure and ground state.", "Its volume ends 5% smaller than in the measured structure from which it began. The calculation leaves out thermal and zero-point expansion.", "The magnetic order is undecided, since the lowest states are too close to rank with confidence."], "on_the_method": {"known_error": "We have no test on magnets or on bands as narrow as its electrons' and holes', whose masses depend strongly on the functional, and whose real carriers often hop as small polarons."}}, "run_times": {"this_property": ["r²SCAN+rVV10 single point with band energies, 4 runs (72 atoms, 64 k-points, spin-polarised): from 91 s (bands at 42 k-points) to 3.0 min (bands at 320 k-points) on 16 vCPUs (AMD EPYC), summing to 9.6 min.", "BoltzTraP2, band interpolation and Boltzmann transport (72 atoms, 6 bands, 91 irreducible k-points): 2 s on 4 vCPUs (AMD EPYC).", "Together these used 2.5 vCPU-hours."]}}